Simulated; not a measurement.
{"material": "amorphous Zn₄₀Sn₃₉Mg₂₁ oxide", "family": "amorphous oxide semiconductors", "design": {"base": "Zn", "second": "Mg", "second_percent": 21, "third": "Sn", "third_percent": 39, "fourth": null, "fourth_percent": 0}, "nominal_atomic_percent": {"Mg": 8.79, "O": 58.16, "Sn": 16.32, "Zn": 16.74}, "method": "One cell of this glass, which learned potentials quenched from the melt and DFT then relaxed. One cell's values scatter about the glass's. Springs kept the hot anions from pairing. So fast a quench leaves more disorder than a real glass has, and the composition may really crystallise or unmix. VASP then calculated the cells in r²SCAN+rVV10 at one k-point, without spin. A cell counts as relaxed if no force is over 0.15 eV/Å. A learned potential proposes how the ions follow a strain or a field, and directions in which it slides are pinned. That can leave one cell's modulus a fifth too high. The moduli are Voigt's averages, an upper bound. Neighbours are counted within 1.32 times the cation's usual distance to its three nearest anions, and their means are over the cations. The mean bond length averages each kind of bond's median. The formation energy is from the elements' crystals and molecules, whose runs had their own cutoff and k-meshes, with no correction. The electrons' responses are plain r²SCAN's. The spectrum is of independent electrons on a finer mesh, with the empty bands raised by HSE06's shift. Tauc's line is fitted where α is 30,000 to 200,000 per cm, and no gap is given where it ends well below the cells' lowest transitions. The index is at 633 nm, from ε∞ in a finite field, with that spectrum's dispersion.", "check_against_measurements": {"summary": "Against measurements on dense films and bulk glasses of oxides and oxynitrides, this method's mean error, and its root-mean-square error in a change, were: density 1% low and 5% (45 cases); Young's modulus 18% low and 21% (29 cases); index 1% high and 3% (34 cases); dielectric constant κ 3% low and 37% (76 cases); Tauc gap 13% low and 23% (31 cases, and 1 with no value). Over amorphous materials of all sorts, they were 1% high and 2% for 50 bond lengths, and 1% high and 13% for 53 coordination numbers. No formation energy or thermal conductivity was compared.", "properties": {"density": {"bar": "met", "least_change_taken_as_resolved": "12%"}, "Young's modulus": {"bar": "missed, with an error in a change of 21% (23% among films), against a bar of 11% and 64% for predicting no change", "least_change_taken_as_resolved": "26%"}, "refractive index": {"bar": "missed, with an error in a change of 4.1% among films, against a bar of 3.5% and 19% for predicting no change", "least_change_taken_as_resolved": "7%"}, "dielectric constant κ": {"bar": "missed, with an error in a change of 37% (45% among films), against a bar of 15% and 90% for predicting no change", "least_change_taken_as_resolved": "57%"}, "mean bond length": {"bar": "missed, with an error in a change of 2.7% among films, against a bar of 2% and 22% for predicting no change", "least_change_taken_as_resolved": "4%"}, "mean coordination number": {"bar": "missed, with an error in a change of 13% (15% among films), against a bar of 10% and 69% for predicting no change", "least_change_taken_as_resolved": "17%"}}}, "atoms_in_the_cell": {"Mg": 9, "O": 58, "Sn": 16, "Zn": 17}, "density_g_per_cm3": 5.674, "youngs_modulus_gpa": 124.904, "mean_coordination": 5.071, "mean_bond_length_angstrom": 2.037, "formation_energy_ev_per_atom": -1.909, "bulk_modulus_gpa": 114.33, "shear_modulus_gpa": 47.387, "failures": [], "structure_from_the_learned_potential": {"cubic_cell_side_angstrom": 10.696, "positions_angstrom": {"Mg": [[0.172, 4.287, 3.908], [7.627, 4.671, 6.377], [5.129, 8.805, 0.898], [5.144, 7.865, 9.056], [8.925, 2.246, 2.409], [3.186, 0.057, 1.479], [6.985, 7.879, 3.847], [8.161, 7.88, 1.073], [1.753, 2.067, 10.286]], "O": [[4.276, 6.98, 0.123], [7.029, 1.953, 1.742], [10.274, 0.849, 2.075], [6.729, 8.317, 10.42], [10.178, 2.519, 4.303], [8.037, 3.458, 9.62], [7.961, 0.719, 9.497], [0.22, 3.385, 0.003], [10.294, 0.404, 6.154], [0.146, 1.512, 8.875], [4.947, 1.784, 3.81], [7.621, 3.484, 4.828], [1.629, 5.644, 10.695], [0.579, 4.344, 7.957], [5.437, 1.772, 9.291], [9.595, 5.601, 4.797], [6.169, 3.612, 7.49], [5.526, 4.28, 0.107], [8.361, 6.84, 2.74], [0.679, 6.315, 2.486], [2.193, 1.795, 5.783], [1.691, 0.189, 0.216], [1.731, 9.736, 7.729], [5.533, 7.52, 2.527], [1.834, 3.528, 3.231], [8.825, 5.837, 7.442], [2.772, 1.775, 8.538], [1.114, 8.307, 0.026], [6.16, 4.613, 2.811], [5.459, 9.834, 4.395], [4.158, 9.524, 9.771], [9.285, 9.201, 0.046], [8.878, 2.986, 7.195], [3.837, 7.567, 7.573], [6.539, 8.965, 7.758], [7.476, 9.425, 2.403], [6.508, 6.437, 5.597], [9.377, 6.387, 10.647], [8.682, 8.59, 4.849], [10.609, 8.987, 2.774], [2.602, 0.746, 3.212], [3.522, 2.226, 0.818], [3.342, 5.705, 2.307], [8.077, 0.905, 3.883], [6.024, 6.249, 8.236], [1.337, 4.964, 5.453], [9.505, 4.143, 2.305], [5.14, 0.125, 1.346], [4.251, 4.347, 5.294], [9.227, 8.553, 8.091], [0.411, 7.746, 5.589], [7.434, 0.841, 6.618], [3.446, 4.726, 7.753], [4.615, 0.561, 6.715], [2.781, 9.449, 5.06], [3.4, 6.907, 5.103], [1.089, 6.981, 7.941], [3.15, 8.781, 1.98]], "Sn": [[2.267, 8.133, 6.474], [4.723, 5.994, 6.547], [3.673, 0.527, 4.95], [8.808, 1.832, 5.516], [5.507, 2.243, 0.537], [7.221, 2.045, 8.234], [10.049, 7.324, 3.783], [10.635, 5.834, 6.622], [2.39, 7.096, 1.168], [0.126, 9.954, 1.012], [6.365, 0.341, 2.924], [1.211, 0.936, 7.323], [7.874, 9.503, 9.256], [5.172, 5.753, 1.548], [9.925, 3.288, 8.95], [10.55, 5.146, 0.938]], "Zn": [[2.807, 5.229, 4.076], [6.154, 10.113, 6.27], [0.916, 1.591, 3.495], [9.082, 10.031, 3.404], [2.532, 3.673, 6.238], [7.517, 7.291, 7.202], [10.361, 7.557, 9.418], [5.739, 3.5, 4.392], [8.009, 4.954, 3.338], [4.328, 3.049, 8.145], [2.061, 5.475, 8.851], [9.765, 9.238, 6.354], [2.268, 9.404, 9.587], [4.199, 0.29, 8.574], [3.959, 8.282, 3.744], [3.34, 2.621, 2.698], [6.662, 4.814, 9.26]]}}, "structure_relaxed_by_dft": {"cubic_cell_side_angstrom": 10.676, "positions_angstrom": {"Mg": [[0.164, 4.273, 3.909], [7.634, 4.677, 6.349], [5.111, 8.789, 0.888], [5.129, 7.855, 9.037], [8.913, 2.238, 2.406], [3.185, 0.067, 1.459], [6.971, 7.856, 3.851], [8.131, 7.862, 1.077], [1.748, 2.066, 10.27]], "O": [[4.255, 6.968, 0.113], [7.036, 1.935, 1.731], [10.253, 0.837, 2.075], [6.708, 8.29, 10.399], [10.161, 2.505, 4.292], [8.012, 3.453, 9.602], [7.947, 0.728, 9.479], [0.214, 3.366, 0.017], [10.275, 0.402, 6.143], [0.136, 1.502, 8.862], [4.944, 1.774, 3.8], [7.608, 3.473, 4.814], [1.622, 5.624, 0.009], [0.579, 4.337, 7.955], [5.427, 1.769, 9.271], [9.569, 5.579, 4.804], [6.156, 3.618, 7.459], [5.524, 4.277, 0.097], [8.344, 6.817, 2.74], [0.683, 6.303, 2.488], [2.182, 1.798, 5.762], [1.686, 0.188, 0.209], [1.725, 9.719, 7.716], [5.547, 7.508, 2.5], [1.819, 3.53, 3.202], [8.812, 5.828, 7.448], [2.764, 1.779, 8.522], [1.109, 8.282, 0.031], [6.126, 4.584, 2.799], [5.436, 9.804, 4.386], [4.15, 9.508, 9.762], [9.263, 9.179, 0.05], [8.869, 2.99, 7.175], [3.837, 7.567, 7.549], [6.512, 8.96, 7.755], [7.477, 9.4, 2.404], [6.505, 6.439, 5.574], [9.345, 6.368, 10.639], [8.659, 8.571, 4.843], [10.605, 8.958, 2.777], [2.602, 0.746, 3.193], [3.519, 2.22, 0.807], [3.349, 5.696, 2.303], [8.058, 0.893, 3.885], [6.015, 6.251, 8.207], [1.334, 4.954, 5.443], [9.485, 4.131, 2.312], [5.136, 0.119, 1.341], [4.238, 4.341, 5.284], [9.199, 8.535, 8.075], [0.408, 7.73, 5.582], [7.417, 0.835, 6.608], [3.442, 4.721, 7.741], [4.611, 0.585, 6.699], [2.757, 9.449, 5.057], [3.393, 6.902, 5.089], [1.094, 6.973, 7.934], [3.146, 8.773, 1.973]], "Sn": [[2.26, 8.122, 6.46], [4.718, 5.987, 6.529], [3.665, 0.534, 4.935], [8.795, 1.822, 5.51], [5.51, 2.249, 0.536], [7.2, 2.048, 8.208], [10.027, 7.304, 3.787], [10.621, 5.825, 6.622], [2.383, 7.078, 1.173], [0.131, 9.923, 1.012], [6.36, 0.331, 2.916], [1.209, 0.938, 7.31], [7.853, 9.49, 9.246], [5.174, 5.747, 1.533], [9.902, 3.279, 8.941], [10.529, 5.129, 0.946]], "Zn": [[2.8, 5.216, 4.061], [6.138, 10.088, 6.252], [0.921, 1.587, 3.481], [9.091, 10.022, 3.397], [2.527, 3.666, 6.234], [7.511, 7.293, 7.191], [10.333, 7.529, 9.399], [5.724, 3.483, 4.401], [7.975, 4.935, 3.327], [4.32, 3.044, 8.132], [2.069, 5.463, 8.848], [9.744, 9.221, 6.343], [2.26, 9.369, 9.567], [4.191, 0.284, 8.556], [3.95, 8.275, 3.735], [3.341, 2.629, 2.689], [6.653, 4.823, 9.233]]}}, "run_times": ["melt and quench on the learned potential PET-MAD-S 1.6 (with VASP's single points, to correct its pressure), 6 runs (100 to 103 atoms): 2,137 to 4,914 s each on 16 vCPUs (AMD EPYC, Intel Xeon).", "r²SCAN+rVV10 relaxation in VASP, 6 runs (100 to 103 atoms): 738 to 1,987 s each on 16 vCPUs (AMD EPYC, Intel Xeon).", "r²SCAN response to a field in VASP, 4 runs (100 to 103 atoms): 1,258 to 3,387 s each on 16 vCPUs (AMD EPYC, Intel Xeon).", "r²SCAN+rVV10 force constants in VASP, 4 runs (100 to 103 atoms): 1,303 to 2,324 s each on 16 vCPUs (AMD EPYC, Intel Xeon).", "r²SCAN+rVV10 elastic constants in VASP, 6 runs (100 to 103 atoms): 2,281 to 3,159 s each on 16 vCPUs (AMD EPYC, Intel Xeon).", "HSE06 levels in VASP, 4 runs (100 to 103 atoms): 212 to 771 s each on 16 vCPUs (AMD EPYC, Intel Xeon).", "r²SCAN optical spectrum in VASP, 4 runs (100 to 103 atoms): 1,111 to 1,513 s each on 16 vCPUs (AMD EPYC, Intel Xeon)."]}